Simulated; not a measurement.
{"formula": "Rb3AgBe2F8", "space_group": "P-3m1", "property": "Bader charges", "method": {"name": "r²SCAN, with Bader's analysis of the density", "program": "our DFT code", "known_error": "In our tests on over 100 crystals, our DFT code's and VASP's mean charges of an element differed by 0.01 e in the median, and by about 0.3 e at most, in perchlorates, where our DFT code's match a calculation with all the electrons."}, "notes": ["A Bader charge is not an oxidation state: in a salt it's usually smaller, and in an alloy it also counts how the atoms share the space.", "Our own script averages the atoms' charges, and gives any maximum of the density on a bond between two like atoms of a non-metal or metalloid to those atoms.", "The remaining notes are on the crystal's structure and ground state.", "r²SCAN puts Cu's and Ag's filled d levels too high, so such a compound's gap is typically 1 to 2 eV too narrow, and can close."], "structure": {"cell": {"a": 5.814, "c": 7.544}, "sites": [["Rb", "1a", 0, 0, 0], ["Rb", "2d", "1/3", "2/3", 0.3324], ["Ag", "1b", 0, 0, 0.5], ["Be", "2d", "1/3", "2/3", 0.7775], ["F", "2d", "1/3", "2/3", 0.9773], ["F", "6i", 0.1886, 0.8114, 0.6996]], "relaxed_in": "r²SCAN", "starting_structure": "a calculated one, made by putting other elements into a structure from the Materials Project or the Crystallography Open Database and relaxing it with the learned potential PET-OMat"}, "values": {"mean_charges_e": {"Rb": 0.91, "Ag": 0.79, "Be": 1.78, "F": -0.89}, "mean_basin_volumes_Å3": {"Rb": 24.8, "Ag": 18.2, "Be": 1.3, "F": 15.7}}, "ground_state": {"method": "r²SCAN", "program": "our DFT code", "energy_above_hull_meV_per_atom": 11, "magnetic_order": "none"}, "run_times": {"this_property": ["Our DFT code, r²SCAN single point with Bader charges (14 atoms, 240 k-points): 11 s on 4 vCPUs (Intel Xeon)."]}}